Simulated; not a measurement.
{"formula": "CoAu2F8", "space_group": "P2_1/c", "property": "relaxed structure and formation energy", "method": {"name": "r²SCAN+U (U = 2.3 eV on Co)", "program": "our DFT code", "known_error": "On oxides and halides with a U in our tests, it missed measured formation enthalpies by 0.03 eV per atom and volumes by 1% on average. Its competing phases and elements may have used any of our builds. Put on one zero, their energies agreed within 0.13 meV per atom in nine of ten, but about one magnetic run in fifty ended in another state."}, "notes": ["A learned potential took the relaxation's first steps, and DFT finished it. No distortion of lower symmetry was looked for, except any that an order of spins or orbitals brings, so the crystal may be unstable against one.", "The values with spin–orbit coupling rest on a further run, with no atom moved and the spins started along c. All the others leave it out. In our tests on six compounds, our DFT code and VASP differed by 0.01 eV per atom on average in the coupling's effect on the formation energy.", "The energies of the metals with a U, and of O₂, F₂ and Cl₂, each have a shift that is fitted to measured formation enthalpies.", "In our tests on fluorides of Cr and Co, the method favoured the metal's higher valence by about 0.2 eV per metal atom, which bears on the energy above the hull.", "A label such as F1 counts that element's sites, in the structure's order.", "The formation energy is relative to Co's fitted energy, fcc Au and F₂'s fitted energy.", "Our list of phases has no other structure of this formula, so none was compared.", "In our tests on five chlorides and bromides, the gap in r²SCAN with a U was up to 1.5 eV too narrow. We have tested no fluoride, whose gap may be several eV too narrow.", "r²SCAN+U can choose the wrong magnetic order, or give one to a crystal that really has none."], "caution": "Some of these results are doubtful; see the notes after them.", "structure": {"cell": {"a": 5.547, "b": 5.492, "c": 10.781, "beta": 110.3}, "sites": [["Co", "2a", 0, 0, 0], ["Au", "4e", 0.368, 0.2063, 0.3384], ["F", "4e", 0.0664, 0.1032, 0.1919], ["F", "4e", 0.1663, 0.2049, 0.4568], ["F", "4e", 0.3282, 0.692, 0.516], ["F", "4e", 0.4353, 0.701, 0.2757]], "relaxed_in": "r²SCAN+U (U = 2.3 eV on Co)", "before_relaxation": {"source": "a guess, made by putting other elements into another crystal's structure, and relaxing or resizing it with learned potentials", "space_group": "P2_1/c", "cell": {"a": 5.572, "b": 5.637, "c": 10.944, "beta": 109.94}, "sites": [["Co", "2a", 0, 0, 0], ["Au", "4e", 0.3703, 0.2273, 0.3268], ["F", "4e", 0.072, 0.1312, 0.1796], ["F", "4e", 0.1595, 0.2279, 0.4408], ["F", "4e", 0.3284, 0.6697, 0.5298], ["F", "4e", 0.4255, 0.7269, 0.2837]]}}, "values": {"formation_energy_eV_per_atom": -1.535, "energy_above_hull_meV_per_atom": 0, "band_gap_eV": 1.93, "gap_is_direct": true, "least_direct_gap_eV": 1.93, "density_g_per_cm3": 6.52, "volume_Å3_per_atom": 14.0, "magnetic_order": "antiferromagnetic", "kind_of_order_is_decided_in_this_method": true, "net_moment_μB_per_formula_unit": 0.0, "formation_energy_with_spin_orbit_eV_per_atom": -1.556, "band_gap_with_spin_orbit_eV": 1.99, "dimensions_of_bonding": 3, "is_polar": false, "nearest_neighbours_Å": {"Au–F": 1.91, "Co–F": 2.0}, "neighbours": {"Co": "6 F (2 at 2.00, 2 at 2.05 and 2 at 2.06 Å) [CoF₆ octahedron, angles 78 to 102°]", "Au": "4 F (1 at 1.91, 2 at 1.94 and 1 at 1.97 Å) [AuF₄ square]", "F1": "1 Au at 1.94 Å and 1 Co at 2.05 Å (Au–F–Co 135°)", "F2": "1 Au at 1.97 Å and 1 Co at 2.00 Å (Au–F–Co 124°)", "F3": "1 Au at 1.94 Å and 1 Co at 2.06 Å (Au–F–Co 135°)", "F4": "1 Au at 1.91 Å"}, "shortest_distances_of_other_pairs_Å": {"Co–Au": 3.5, "Au–Au": 3.91}, "lowest_mixture_of_other_formulas": [{"formula": "CoAuF5", "space_group": "C2/c", "share_of_atoms": 0.636, "formation_energy_eV_per_atom": -1.696, "structure_is_by_analogy": true}, {"formula": "AuF3", "space_group": "P6_122", "share_of_atoms": 0.364, "formation_energy_eV_per_atom": -1.168, "structure_is_from": "the Materials Project"}], "energy_above_that_mixture_meV_per_atom": -31}, "notes_on_the_results": {"notes": ["The hull is built from a list of measured and predicted phases of these elements, in the same method. Most of those were relaxed by a learned potential and then loosely by DFT, which in a few left the potential's cell as it was. Where a further search of such a phase's structure and magnetic order ended lower and lowers the hull, that result counts.", "Through its 6 F, Co shares corners with 6 Au. Through its 4 F, Au shares corners with 3 Co.", "Occupations of the d shells' natural orbitals, out of 1 for each spin, with U = 2.3 eV on Co: Co, majority 1.00 × 3, 0.99, 0.98 and minority 0.99, 0.98, 0.09, 0.08, 0.03.", "The electrons with a U may settle in several states, and this is the lowest that a search found in this cell.", "The band gap is direct, at the zone-boundary point k = (0.5, 0.5, 0). The conduction bands are as low at the zone-boundary point k = (0.5, 0, 0), to within 0.01 eV. Here k is in the reciprocal axes of the conventional cell."]}, "run_times": {"relaxation_and_ground_state": ["The learned potential PET-OMat, first guess at the structure, which DFT may not use (22 atoms): 10 s on 4 vCPUs (AMD EPYC).", "Our DFT code, r²SCAN+U single point, 13 runs (spin-polarised): from 8 s (22 atoms, 36 k-points) to 39 s (22 atoms, 140 k-points) on 16 vCPUs (AMD EPYC), summing to 4.3 min.", "Our DFT code, r²SCAN+U single point, 6 runs (22 atoms): from 6 s (24 k-points, light settings) to 31 s (36 k-points, spin-polarised) on 4 vCPUs (AMD EPYC), summing to 96 s.", "Our DFT code, r²SCAN+U search for the lowest filling of the orbitals, 2 runs (22 atoms, 12 k-points, spin-polarised, light settings): 46 s to 7.1 min each on 4 vCPUs (AMD EPYC).", "Our DFT code, r²SCAN+U relaxation (22 atoms, 36 k-points, spin-polarised, 8 steps): 38 s on 16 vCPUs (AMD EPYC).", "Our DFT code, r²SCAN+U single point with band energies, 4 runs (22 atoms, spin-polarised): from 18 s (24 k-points, bands at 17 k-points) to 56 s (140 k-points, bands at 75 k-points) on 16 vCPUs (AMD EPYC), summing to 2.6 min.", "Our DFT code, r²SCAN+U+SOC single point with band energies (22 atoms, 24 k-points, bands at 17 k-points): 39 s on 16 vCPUs (AMD EPYC).", "Together these used 2.8 vCPU-hours."]}}